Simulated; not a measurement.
{"formula": "TmNiSi2", "space_group": "Cmcm", "property": "optical response and colour of a metal", "method": {"name": "r²SCAN", "program": "our DFT code", "known_error": "In our tests on 21 metals, its reflectance near 633 nm missed the measured one by 4 percentage points in the median, but by 19 to 28 in copper, TiN and AuAl₂, and in an earlier test by 38 in VN."}, "notes": ["The spectrum is that of independent particles, without local fields or spin–orbit coupling. The free electrons' damping isn't calculated, but taken as 0.1 eV. The transitions between bands are smeared by 0.1 eV, and their lifetimes, which would smooth peaks and dips, are left out.", "A reflectance is a flat surface's at normal incidence, and the colour is that of its mirror reflection in daylight. They and ε are means over polarisations. The film is free-standing and has that mean ε, and the sunlight is AM1.5G. The sphere is far smaller than the wavelength, and a value for a range is a mean over photon energy. The dip is the lowest clear local minimum from 390 to 750 nm, and its place is only rough.", "The 4f electrons of Tm are held in the core, so every transition from or to them is missing.", "The lowest plasmon is taken as the first energy at which ε₁ rises through zero with an ε₂ under 2, or under 5 if that zero is sharp. The strongest peak of energy loss can lie far higher. Over 8 eV ε₁ often grazes zero, so the plasmon can be many eV wide, and another zero could have counted. Its energy hasn't been tested against measurement.", "The remaining notes are on the crystal's structure and ground state.", "Tm is calculated as trivalent, with its 4f electrons held in the core, so their moment and levels are left out. Its PAW file is pslibrary's, regenerated with an added f projector that was set by agreement with VASP."], "structure": {"cell": {"a": 3.899, "b": 16.42, "c": 3.907}, "sites": [["Tm", "4c", 0, 0.1059, 0.25], ["Ni", "4c", 0, 0.3242, 0.25], ["Si", "4c", 0, 0.4601, 0.25], ["Si", "4c", 0, 0.7495, 0.25]], "relaxed_in": "r²SCAN", "starting_structure": "a calculated one from the Materials Project"}, "values": {"unscreened_plasma_energy_of_free_electrons_eV": 4.9, "least_unscreened_plasma_energy_over_polarisations_eV": 3.96, "polarisation_of_plasmon_and_onset": "along c", "lowest_plasmon_eV": 17.53, "interband_onset_eV": null, "reflectance_percent": {"450 nm": 46, "550 nm": 50, "633 nm": 46, "650 nm": 45}, "permittivity_at_633_nm": {"ε1": 6.0, "ε2": 16}, "dip_in_reflectance": {"wavelength_nm": 660, "reflectance_percent": 45}, "interband_ε2": {"0.5 eV": 45, "0.75 eV": 25, "1 eV": 18, "1.25 eV": 15, "1.5 eV": 16, "2 eV": 17, "3 eV": 14, "5 eV": 9.6}, "colour_CIELAB": {"L*": 75, "a*": -2, "b*": 3, "C*": 4}, "sunlight_absorbed_by_an_opaque_piece_percent": 46, "daylight_through_a_10_nm_film_percent": 26, "width_of_hyperbolic_range_eV": 0.0, "absorption_of_a_small_sphere_in_water_um2_per_um3": {"400 to 700 nm": 15, "700 to 1350 nm": 7.8}, "mean_interband_ε2_from_800_to_2500_nm": 22}, "ground_state": {"method": "r²SCAN", "program": "our DFT code", "energy_above_hull_meV_per_atom": 0, "magnetic_order_without_4f_moments": "none"}, "notes_on_the_results": {"notes": ["The free electrons' plasma energy is 4.90 eV (5.2 along a, 4.0 along b and 5.4 along c). The plasmon is given for light polarised along c, where the crystal conducts best. That polarisation's ε₁ first rises through zero at 1.88 eV, but with an ε₂ of 15 that is too damped to count as a plasmon. The lowest zero that is sharp, or has little loss, is the plasmon at 17.53 eV.", "Up to 8 eV, the mean ε₂ of the transitions between bands has a local peak of 18 at 2.2 eV. For light polarised along c, the ε₂ of the transitions between bands is already over 1 at 0.3 eV, the lowest energy that is looked at, so no onset is given. A clear window, in which it stays under 1 just above the plasmon, is looked for only where the plasmon lies under 5 eV.", "At 633 nm, depending on the polarisation, it reflects 44% along a, 46% along b and 48% along c, a contrast of 4 points.", "The absorption of a small sphere of it in water has no strong, clear peak between 0.5 and 5 eV, but rises to 49 μm² per μm³ by 5 eV. The sphere's plasmon needs ε₁ near −3.5 and a small ε₂.", "From 4.07 eV to 5.64 eV, ε₁ is negative for one polarisation and positive for another, and that is the widest of several such stretches. But to count as hyperbolic it has to be larger in size than ε₂ in both, and no such range is 0.05 eV wide. Within that stretch it comes nearest at 5.12 eV, where ε is 1.8 + 9.1i along a, −2.1 + 8.9i along b and −0.08 + 10i along c."]}, "run_times": {"this_property": ["Our DFT code, r²SCAN single point with independent-particle optics (8 atoms, 560 k-points, 59 empty bands): 12 min on 4 vCPUs (AMD EPYC)."]}}